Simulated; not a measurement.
{"formula": "CdTe", "space_group": "P6_3mc", "property": "point defect", "of": {"defect": "Te on Cd's site"}, "method": {"name": "r²SCAN+rVV10 supercell at one k-point, searched from several starting structures in PBEsol, corrected for its size, and set against HSE06's band edges", "program": "VASP 6.6.1, with our DFT code for the band edges and the permittivity, and pydefect 0.10.1 for the correction", "known_error": "This sort of defect wasn't checked systematically, but donors' levels deeper than 0.1 eV were 0.4 eV from measured ones on average, and anion vacancies' 0.6 eV; formation energies were 0.5 eV off for Schottky and Frenkel pairs, nearly all in halides, and a like calculation of neutral oxygen vacancies was 0.8 eV off."}, "notes": ["Charges from +4 to −2 were calculated, in a supercell of 48 atoms whose images lie 11.9 Å apart. There, at one mean-value k-point, away from Γ, VASP relaxed 28 defect structures with PBEsol, and then, with r²SCAN+rVV10, the best at each charge that the defect held. A relaxation stops, often at its first step in the second functional, once it is predicted to gain under 4 meV more in the first or 8 meV in the second, and that gain is counted. One that runs out of steps may have up to 50 meV left. The size correction (after Kumagai and Oba) uses a static permittivity of 10.0 to 10.4 by axis.", "The remaining notes are on the crystal's structure and ground state.", "The gap in r²SCAN+rVV10 is typically 20 to 30% too narrow, by our tests.", "With spin–orbit coupling a gap in r²SCAN+rVV10 is usually too narrow, so it needn't be nearer the real one than the gap without."], "caution": "Some of these results are doubtful; see the notes after them.", "values": {"host_band_gap_eV": 1.61, "stable_charges": [2, 1, 0, -1, -2], "transition_levels": [{"charges": "+2/+1", "above_valence_band_eV": 0.1, "below_conduction_band_eV": 1.51}, {"charges": "+1/0", "above_valence_band_eV": 0.41, "below_conduction_band_eV": 1.2}, {"charges": "0/-1", "above_valence_band_eV": 1.37, "below_conduction_band_eV": 0.25}, {"charges": "-1/-2", "above_valence_band_eV": 1.4, "below_conduction_band_eV": 0.21}], "formation_energy_with_fermi_level_at_valence_band_top_eV": {"+2": 0.9, "+1": 1.0, "0": 1.42, "-1": 2.79, "-2": 4.19}, "formation_energy_with_fermi_level_in_mid_gap_eV": 1.42, "growth_for_these_energies": {"favours_the_defect": "most", "chemical_potentials_from_elements_at_0_K_eV": {"Te": 0.0, "Cd": -1.03}, "in_equilibrium_with": ["elemental Te"]}, "opposite_growth": {"chemical_potentials_from_elements_at_0_K_eV": {"Te": -1.03, "Cd": 0.0}, "in_equilibrium_with": ["elemental Cd"], "adds_to_formation_energy_eV": 2.06}, "unpaired_electrons": {"+2": 0, "+1": 1, "0": 0, "-1": 1, "-2": 0}, "capture_of_a_carrier": {"charge_before": 1, "captures": "electron", "zero_phonon_line_eV": 1.2, "relaxation_energy_eV": 0.44, "mean_phonon_energy_meV": 14, "huang_rhys_factor": 32.3, "classical_barrier_to_nonradiative_capture_eV": 0.33, "emission_peak_if_radiative_eV": 0.76, "emission_width_at_300_K_eV": 0.36}}, "structure": {"cell": {"a": 4.605, "c": 7.55}, "sites": [["Cd", "2b", "1/3", "2/3", 0], ["Te", "2b", "1/3", "2/3", 0.3742]], "relaxed_in": "r²SCAN+rVV10", "starting_structure": "a calculated one from the Materials Project"}, "ground_state": {"method": "r²SCAN+rVV10", "program": "our DFT code", "energy_above_hull_meV_per_atom": 0, "magnetic_order": "none"}, "notes_on_the_results": {"notes": ["Aligned by the mean electrostatic potential, HSE06's valence-band top lies 0.22 eV below r²SCAN+rVV10's, and its conduction-band bottom 0.18 eV above r²SCAN+rVV10's, whose gap is 1.21 eV with the supercell's settings. These values leave out spin–orbit coupling, which narrows the ground state's gap by 0.26 eV. Unless it is said below, a deep level stays put while those edges move, so its depth changes by that edge's shift.", "At a charge of +2, it has 4 Te at 2.94 to 2.99 Å, where Cd had 4 Te at 2.82 Å. At a charge of +1, with one unpaired electron and 82% of the atoms' spin on two Te, it has 4 Te at 2.93 to 3.37 Å, where Cd had 4 Te at 2.82 Å, and lies 0.6 Å off the site. At a charge of 0, it has 3 Te at 2.93 Å, where Cd had 4 Te at 2.82 Å (of which 1 Te is now 3.71 Å away), and lies 1.0 Å off the site. At a charge of −1, with one unpaired electron and 56% of the atoms' spin on one Te, it has 3 Te at 2.92 to 3.30 Å and 1 Cd at 3.23 Å, where Cd had 4 Te at 2.82 Å (of which 1 Te is now 3.73 Å away), and lies 1.4 Å off the site, and one Te atom has moved 1.0 Å away from the defect's site. At a charge of −2, it has 2 Te at 2.95 to 3.05 Å and 3 Cd at 2.99 to 3.58 Å, where Cd had 4 Te at 2.82 Å (of which 2 Te are now 3.75 to 3.78 Å away), and lies 1.7 Å off the site, and one Te atom has moved 1.2 Å away from the defect's site.", "At a charge of +1 the defect can capture an electron from the conduction-band bottom, which frees 1.20 eV. The atoms then move, by 6.0 amu^½ Å in mass-weighted distance, and give 0.44 eV to phonons, so the emission peaks at 0.76 eV. Of that relaxation, 0.06 eV is the correction for the cell's size, mostly for the ions' polarisation beyond it. The motion and its forces are only those within the cell. By the forces that set off that motion, the phonons' mean energy is 14 meV, and so the Huang–Rhys factor is 32. That makes the band 0.18 eV wide at half its height in the cold, and 0.36 eV at 300 K. The two states' parabolas cross 0.33 eV up, which is the classical barrier to capture without light. Any error in HSE06's gap passes into these energies. Stiff modes rule the phonons' mean energy, so the Huang–Rhys factor is a lower bound. In our tests in GaN, this method's emission peaks were 0.15 to 0.9 eV too low.", "That near the valence-band top, and at so high a charge, (+2/+1) may not lie in the gap at all, given the error of the correction for the cell's size. That near the conduction-band bottom, and at so high a charge, (−1/−2) may not lie in the gap at all, given the error of the correction for the cell's size.", "The level (+2/+1) lies inside r²SCAN's own valence band, and would leave the gap if it moved with that edge to HSE06's. The charge −1 is stable by only 0.02 eV, which is within this method's error, so it may not be stable at all. Places off the site weren't searched at a charge of +4, and so small an ion may lie lower at one. Only the nearest neighbours are listed, so longer bonds may be left out.", "Another form of this crystal is 3 meV per atom lower, so this one may be unstable to a distortion that this supercell can't hold."]}, "run_times": {"this_property": ["Our DFT code, r²SCAN single point, 2 runs (4 atoms): 6 s (75 k-points) and 7 s (320 k-points) on 4 vCPUs (AMD EPYC).", "Our DFT code, r²SCAN single point with band energies, 3 runs (4 atoms): from 6 s (75 k-points, bands at 3 k-points) to 10 s (75 k-points, bands at 60 k-points) on 4 vCPUs, summing to 22 s.", "Our DFT code, HSE06 single point (4 atoms, 144 k-points): 20 s on 16 vCPUs (AMD EPYC).", "Our DFT code, r²SCAN DFPT Γ-point phonons, permittivity and Born charges with their ground state (4 atoms, 196 k-points, 600-point k-mesh for the density and further k-points of its own for the field's response): 91 s on 4 vCPUs (AMD EPYC).", "pydefect, finite-size charge corrections, 26 runs: 2 to 3 s each on 4 vCPUs, summing to 55 s.", "Its runs, timed or not, include those on the perfect crystal, and any on an element, but not those behind its hull of competing phases."]}}